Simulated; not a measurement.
{"formula": "SrZn(AsO4)(OH)", "space_group": "P2_12_12_1", "property": "dielectric response", "method": {"name": "r²SCAN perturbation theory, at 0 K", "program": "dft"}, "notes": ["Harmonic stretches of bonds to H lie several per cent above the real ones.", "Any group that turns in the real crystal, and would add to the static permittivity, is held here in one orientation.", "The indices and the reflectance, at normal incidence, hold well below the gap and above the vibrations, and the polarisability is by Clausius and Mossotti's relation. A single permittivity is a mean over directions, and the single index and the reflectance follow from the mean electronic permittivity. The principal indices are listed lowest first, and the birefringence is their spread.", "Tensors have x along a and y in the plane of a and b, and a Born tensor is that of the atom at its site's listed position, with a row for each direction of the field. An element's sites are numbered in the structure's order.", "The listed frequencies are harmonic, at Γ and transverse, with each degenerate set given once. Stability away from Γ wasn't calculated.", "The static permittivity is for a cell that keeps its shape, so it leaves out any part from a piezoelectric strain.", "The remaining notes are on the crystal's structure and ground state.", "The gap in r²SCAN is typically 20 to 30% too narrow, by our tests."], "values": {"static_permittivity": 9.94, "electronic_permittivity": 3.19, "ionic_permittivity": 6.75, "refractive_index": 1.79, "principal_refractive_indices": [1.778, 1.781, 1.8], "birefringence": 0.022, "reflectance_below_the_gap": 0.08, "electronic_polarisability_Å3_per_formula_unit": 10.8, "static_permittivity_tensor": [[9.15, 0, 0], [0, 9.21, 0], [0, 0, 11.5]], "electronic_permittivity_tensor": [[3.17, 0, 0], [0, 3.16, 0], [0, 0, 3.24]], "born_charges_e": [{"site": "Sr", "mean": 2.51, "tensor": [[2.62, 0.04, -0.02], [0.11, 2.3, 0.02], [0.01, -0.17, 2.62]]}, {"site": "Zn", "mean": 2.35, "tensor": [[2.27, 0.17, -0.37], [-0.21, 2.29, 0], [-0.3, -0.06, 2.48]]}, {"site": "H", "mean": 0.59, "tensor": [[0.28, -0.08, 0.02], [-0.1, 0.97, -0.36], [0.03, -0.28, 0.51]]}, {"site": "As", "mean": 3.37, "tensor": [[3.27, 0.06, -0.04], [0.13, 3.37, 0.16], [-0.04, 0.14, 3.46]]}, {"site": "O1", "mean": -1.58, "tensor": [[-1.51, 0.02, -0.03], [0.02, -1.63, 0.13], [0, 0.07, -1.61]]}, {"site": "O2", "mean": -1.87, "tensor": [[-1.42, 0.03, -0.04], [-0.03, -2.31, 0.64], [-0.01, 0.56, -1.89]]}, {"site": "O3", "mean": -1.75, "tensor": [[-1.38, -0.17, -0.03], [-0.24, -2.04, 0.46], [-0.02, 0.33, -1.83]]}, {"site": "O4", "mean": -1.8, "tensor": [[-2.12, -0.12, 0.46], [-0.11, -1.48, 0.15], [0.53, 0.16, -1.81]]}, {"site": "O5", "mean": -1.81, "tensor": [[-2.02, 0.05, -0.48], [0.08, -1.47, 0], [-0.59, -0.04, -1.93]]}], "infrared_active_frequencies_cm-1": [67, 79, 87, 90, 91, 116, 119, 121, 123, 136, 139, 146, 150, 152, 157, 159, 164, 170, 176, 181, 182, 187, 195, 196, 207, 215, 219, 223, 228, 230, 258, 263, 281, 321, 325, 326, 333, 347, 355, 357, 373, 378, 383, 392, 403, 405, 411, 415, 435, 440, 449, 452, 469, 479, 505, 506, 518, 754, 757, 772, 777, 782, 783, 783, 788, 805, 813, 820, 840, 886, 897, 905, 987, 988, 991, 3487, 3490, 3494], "permittivity_that_each_adds": [0.14, 0.0, 0.31, 0.07, 0.0, 0.02, 0.38, 0.06, 0.02, 0.0, 0.49, 0.15, 0.25, 0.02, 0.19, 0.19, 0.47, 0.49, 0.0, 0.31, 1.13, 0.01, 0.02, 0.0, 0.02, 0.03, 0.08, 0.04, 0.0, 0.04, 0.05, 0.04, 0.0, 0.02, 0.07, 0.0, 0.0, 0.04, 0.05, 0.32, 0.0, 0.16, 0.04, 0.08, 0.0, 0.06, 0.0, 0.18, 0.0, 0.0, 0.03, 0.02, 0.01, 0.0, 0.04, 0.0, 0.03, 0.13, 0.07, 0.04, 0.08, 0.03, 0.0, 0.04, 0.0, 0.02, 0.03, 0.03, 0.0, 0.02, 0.0, 0.01, 0.0, 0.0, 0.02, 0.0, 0.01, 0.0], "other_optical_frequencies_cm-1": [63, 84, 92, 107, 113, 116, 136, 158, 176, 191, 232, 262, 312, 341, 353, 377, 407, 415, 443, 517, 750, 773, 789, 808, 882, 996, 3490], "highest_polar_longitudinal_frequency_cm-1": 3514}, "structure": {"cell": {"a": 6.035, "b": 7.656, "c": 9.276}, "sites": [["Sr", "4a", 0.0278, 0.1341, 0.1687], ["Zn", "4a", 0.2345, 0.268, 0.5094], ["H", "4a", 0.0144, 0.0031, 0.4917], ["As", "4a", 0.0136, 0.6217, 0.6841], ["O", "4a", 0.005, 0.1115, 0.4365], ["O", "4a", 0.0096, 0.9462, 0.9293], ["O", "4a", 0.0671, 0.7917, 0.5728], ["O", "4a", 0.2288, 0.1457, 0.725], ["O", "4a", 0.2392, 0.6078, 0.7931]], "relaxed_in": "r²SCAN", "starting_structure": "a calculated one from the Materials Project"}, "ground_state": {"method": "r²SCAN", "program": "dft", "energy_above_hull_meV_per_atom": 0, "magnetic_order": "none"}, "notes_on_the_results": {"notes": ["Of the 6.75 that the ions add to the mean permittivity, 1.13 comes from the vibration at 182 cm⁻¹ (kinetic energy 33% O, 33% Sr and 26% As). The lowest vibration that adds 0.1 or more is at 67 cm⁻¹ (74% Zn and 15% Sr), and adds 0.14. The polar vibrations' mean frequency, weighted by what each adds and taken over inverse squares, is 159 cm⁻¹.", "The lowest optical vibration's kinetic energy is 58% Zn, 16% Sr, 14% As and 12% O, and the highest one's 94% H."], "on_the_method": {"known_error": "In our tests against measurements, in r²SCAN, electronic permittivities of main-group and closed-shell compounds were typically 4% too high (65 crystals), and static ones under 20 were 4% off (85, mostly measured at room temperature), but no tested crystal was molecular or hydrogen-bonded."}}, "run_times": {"this_property": ["r²SCAN DFPT Γ-point phonons, permittivity and Born charges with their ground state (36 atoms, 24 k-points, further k-points of its own for the field's response): 3.8 min on 16 vCPUs (Intel Xeon)."]}}